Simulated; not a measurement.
{"formula": "Sc2RhSi2", "space_group": "P4/mbm", "property": "Bader charges", "method": {"name": "r²SCAN, with Bader's analysis of the density", "program": "our DFT code", "known_error": "In our tests on over 100 crystals, our DFT code's and VASP's mean charges of an element differed by 0.01 e in the median, and by about 0.3 e at most, in perchlorates, where our DFT code's match a calculation with all the electrons."}, "notes": ["A Bader charge is not an oxidation state: in a salt it's usually smaller, and in an alloy it also counts how the atoms share the space.", "Our own script averages the atoms' charges, and gives any maximum of the density on a bond between two like atoms of a non-metal or metalloid to those atoms.", "Electrons between the atoms, as in an electride, count as an atom's unless the density has a maximum there."], "structure": {"cell": {"a": 6.316, "c": 4.151}, "sites": [["Sc", "4g", 0.1717, 0.6717, 0], ["Rh", "2b", 0, 0, 0.5], ["Si", "4h", 0.3648, 0.8648, 0.5]], "relaxed_in": "r²SCAN", "starting_structure": "a calculated one from the Alexandria database"}, "values": {"mean_charges_e": {"Sc": 1.52, "Rh": -1.33, "Si": -0.85}, "mean_basin_volumes_Å3": {"Sc": 11.1, "Rh": 23.0, "Si": 18.8}}, "ground_state": {"method": "r²SCAN", "program": "our DFT code", "energy_above_hull_meV_per_atom": 20, "magnetic_order": "none"}, "run_times": {"this_property": ["Our DFT code, r²SCAN single point with Bader charges (10 atoms, 512 k-points): 18 s on 4 vCPUs (AMD EPYC)."]}}